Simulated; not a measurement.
{"formula": "Pd9AgZn2", "space_group": "P4/mmm", "property": "orbital make-up of the electronic states", "method": {"name": "r²SCAN, with Löwdin's projections of the states", "program": "our DFT code", "known_error": "In our tests on 61 crystals, our DFT code and VASP agreed within 0.05 eV on a centre and 1 point on a share nine times in ten, but another choice of orbitals often changes a share by 10 to 60% of itself, and typically moves a centre by 0.1 eV, or by 0.3 for an early metal's d and 0.7 for a metal's p."}, "notes": ["Our DFT code projects the states on free atoms' orbitals, made orthogonal by Löwdin's method, and our own script averages over energy, so counts and shares are approximate.", "A shell's centre is the mean energy of the middle 80% of its filled states, over all its element's atoms, and its marks are the means around their 10% and 90% points. Its count includes its share of the bonds, so a formally empty shell has one too.", "In our tests against measurement (in arXiv:1505.05245 and arXiv:2007.11150), r²SCAN put the d states of Zn and Cd 1.6 to 3.2 eV too high.", "Energies are from the Fermi level, and states are counted down to −12 eV, or −17 for Zn 3d. A shell may have gaps between its marks, so its centre is a mean and needn't be a level. Weight in a distant band can pull a mark far out, and the centre too.", "Densities of states are of both spins, and are converged to about 5%, except beside narrow peaks and in dips. Those at the Fermi level are averaged over about 0.1 eV, so beside a steep edge they take in its tail.", "The rest of the states lies in shells that aren't named, such as most elements' outer s, or in no orbital, as between the atoms. Most metals' empty p shells aren't projected on, so their neighbours' counts and shares take in part of that weight."], "structure": {"cell": {"a": 3.921, "c": 11.57}, "sites": [["Pd", "1a", 0, 0, 0], ["Pd", "2e", 0, 0.5, 0.5], ["Pd", "2g", 0, 0, 0.3364], ["Pd", "4i", 0, 0.5, 0.1739], ["Ag", "1c", 0.5, 0.5, 0], ["Zn", "2h", 0.5, 0.5, 0.3368]], "relaxed_in": "r²SCAN", "starting_structure": "a calculated one from the Alexandria database"}, "values": {"filled_shells": {"Pd 4d": {"electrons_per_atom": 9.4, "centre_eV": -2.52, "lower_mark_eV": -4.6, "upper_mark_eV": -0.7}, "Ag 4d": {"electrons_per_atom": 9.8, "centre_eV": -4.42, "lower_mark_eV": -5.3, "upper_mark_eV": -2.0}, "Zn 3d": {"electrons_per_atom": 10.0, "centre_eV": -6.99, "lower_mark_eV": -7.1, "upper_mark_eV": -6.4}}, "states_at_the_fermi_level_per_eV_per_atom": 0.94, "mean_states_per_eV_per_atom_in_ranges_from_the_fermi_level": {"−1.5 to 0 eV": 1.55, "−0.3 to 0 eV": 1.07, "0 to 0.3 eV": 0.69, "0 to 1.5 eV": 0.35}, "shares_at_the_fermi_level_percent": {"Pd 4d": 87, "Ag 4d": 1, "the rest": 12}, "states_at_the_fermi_level_per_eV_per_atom_of_its_element": {"Pd 4d": 1.1, "Ag 4d": 0.064, "Zn 3d": 0.008}}, "ground_state": {"method": "r²SCAN", "program": "our DFT code", "energy_above_hull_meV_per_atom": 27, "magnetic_order": "none"}, "notes_on_the_results": {"notes": ["Within 1.5 eV of the Fermi level the density of states, per eV and atom and averaged over about 0.1 eV, is highest (2.41) at −1.15 eV. It stays above half of that from −2.08 to −0.68 eV, which reaches beyond those 1.5 eV. Within 1.5 eV of the Fermi level it is lowest (0.18) at the upper end of that range."]}, "run_times": {"this_property": ["Our DFT code, r²SCAN single point with density of states (12 atoms, 243 k-points, 1,734-point k-mesh for the density of states): 58 s on 16 vCPUs (Intel Xeon)."]}}